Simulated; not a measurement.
{"formula": "BiTaTe2", "space_group": "P1", "property": "band gap", "method": {"name": "HSE06, without phonons or spin–orbit coupling, but for the values that name the coupling", "program": "dft", "known_error": "In our tests HSE06 closed several narrow gaps, of up to 0.3 eV, and an optical one of 0.75 eV. A zero can also be false where the real crystal has a lower symmetry."}, "notes": ["The calculation keeps the crystal's symmetry, so it could miss a gap that needs orbitals or charges to order, or atoms to pair."], "structure": {"cell": {"a": 3.534, "b": 6.631, "c": 9.925, "alpha": 84.41, "beta": 88.83, "gamma": 89.47}, "sites": [["Bi", "1a", 0, 0, 0], ["Bi", "1a", 0.1272, 0.5505, 0.0712], ["Ta", "1a", 0.1627, 0.1232, 0.5065], ["Ta", "1a", 0.6649, 0.76, 0.518], ["Te", "1a", 0.1484, 0.8276, 0.7232], ["Te", "1a", 0.1693, 0.5282, 0.3705], ["Te", "1a", 0.6531, 0.3476, 0.6654], ["Te", "1a", 0.6815, 0.0514, 0.3011]], "relaxed_in": "r²SCAN+rVV10", "starting_structure": "a calculated one from the Alexandria database"}, "values": {"band_gap_eV": 0.0, "band_gap_with_spin_orbit_eV": 0.0}, "ground_state": {"method": "r²SCAN+rVV10", "program": "dft", "energy_above_hull_meV_per_atom": 76, "band_gap_eV": 0.0, "band_gap_with_spin_orbit_eV": 0.0, "magnetic_order": "none"}, "notes_on_the_results": {"notes": ["When HSE06 is made self-consistent with spin–orbit coupling, there is still no gap."]}, "run_times": {"this_property": ["HSE06 single point with band energies (8 atoms, 64 k-points, bands at 5 k-points): 65 s on 16 vCPUs (Intel Xeon).", "HSE06 single point (8 atoms, 64 k-points): 44 s on 16 vCPUs (Intel Xeon).", "r²SCAN+SOC single point with band energies (8 atoms, 140 k-points, with a search for the band edges over many further k-points): 36 s on 16 vCPUs (AMD EPYC).", "HSE06+SOC single point with band energies (8 atoms, 64 k-points, bands at 4 k-points): 5.2 min on 32 vCPUs (Intel Xeon).", "r²SCAN single point (8 atoms, 48 k-points): 25 s on 4 vCPUs (Intel Xeon).", "r²SCAN single point (8 atoms, 384 k-points): 13 s on 16 vCPUs (AMD EPYC).", "r²SCAN single point with band energies (8 atoms, 192 k-points, bands at 504 k-points): 19 s on 16 vCPUs (AMD EPYC).", "Together these used 3.6 vCPU-hours."]}}